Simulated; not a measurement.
{"formula": "SrBiVO5", "space_group": "P-1", "property": "band gap under pressure", "method": {"name": "r²SCAN, from cells of slightly less and more volume with the shape and atoms relaxed, at 0 K", "program": "dft", "known_error": "In our tests of r²SCAN on nine mostly stiff crystals without moments, the gap's dE/d ln V was on average 1.0 eV from the measured one and its dE/dP 7 meV per GPa, though a soft crystal's error per GPa can be many times that."}, "notes": ["The slopes leave out spin–orbit coupling, which can change them."], "structure": {"cell": {"a": 5.826, "b": 7.067, "c": 7.164, "alpha": 105.28, "beta": 111.26, "gamma": 99.52}, "sites": [["Sr", "2i", 0.1853, 0.1131, 0.326], ["Bi", "2i", 0.4112, 0.7475, 0.9697], ["V", "2i", 0.1801, 0.6568, 0.3711], ["O", "2i", 0.0464, 0.4059, 0.2026], ["O", "2i", 0.0482, 0.2255, 0.6301], ["O", "2i", 0.2596, 0.9976, 0.9698], ["O", "2i", 0.3714, 0.6718, 0.6255], ["O", "2i", 0.3863, 0.8029, 0.3047]], "relaxed_in": "r²SCAN", "starting_structure": "a calculated one from the Open Quantum Materials Database"}, "values": {"gap_slope_with_pressure_meV_per_GPa": -42.4, "gap_slope_with_log_volume_eV": 1.64, "least_direct_gap_slope_with_log_volume_eV": 2.65, "hydrostatic_bulk_modulus_GPa": 38.7}, "ground_state": {"method": "r²SCAN", "program": "dft", "energy_above_hull_meV_per_atom": 0, "band_gap_eV": 3.17, "band_gap_with_spin_orbit_eV": 3.09, "magnetic_order": "none"}, "notes_on_the_results": {"notes": ["With 2% less and more volume (steps of 0.02 in ln V), and the shape and atoms relaxed, the pressure changes by +0.79 and −0.76 GPa, which is a bulk modulus of 38.7 GPa. Each 1% of volume changes a by 0.42%, b by 0.30% and c by 0.23%, and the angles too.", "The r²SCAN gap changes by −31 meV when squeezed and by +35 meV when stretched, so dE/d ln V is 1.64 eV and dE/dP is −42.4 meV per GPa.", "The least direct gap changes by −53 meV when squeezed and by +53 meV when stretched, so its dE/d ln V is 2.65 eV and its dE/dP is −68.6 meV per GPa.", "The remaining notes are on the crystal's structure and ground state.", "Without spin–orbit coupling, a wide gap in r²SCAN of an oxide of Bi is typically within about 10% of the measured edge of absorption."]}, "run_times": {"this_property": ["r²SCAN relaxation in a fixed cell, 11 runs (16 atoms, 180 k-points): from 22 s (2 steps) to 50 s (6 steps) on 16 vCPUs (AMD EPYC), summing to 7.2 min.", "r²SCAN single point with band energies, 3 runs (16 atoms, 36 k-points, bands at 70 k-points): 9 to 13 s each on 16 vCPUs (AMD EPYC), summing to 31 s.", "Together these used 2.0 vCPU-hours."]}}